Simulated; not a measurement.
{"step": "CCHCHCHCHC* + O* → CCHCHCHCC* + OH*", "face": "Ir(111)", "about": "Part of a network of reactions for the thermal atomic layer deposition of Ir on itself. The slab was cut from the crystal at rev-vdW-DF2's lattice (a = 3.859 Å), and is 11.1 Å thick, with its lowest 67% of atoms held. In rev-vdW-DF2's tests of this slab with Cl, CO and an adatom, a finer k-mesh than the energies' moved an energy of adsorption by up to 0.02 eV (1.0%), a wider cell (where the site was the same) by 0.05 eV (2.3%), and more held layers by 0.06 eV (2.9%), where the percentages are of those energies' mean size.", "method": "Plane-wave PAW DFT in our DFT code. rev-vdW-DF2 made the structures and vibrations, from starts that learned potentials proposed, and r²SCAN+rVV10, optB88-vdW and RPBE are single points on those structures. optB88-vdW is close kin to rev-vdW-DF2, so their agreement shows little, and RPBE has no dispersion, so it binds large fragments too weakly. A star marks what is adsorbed. Each fragment is alone in its cell on a clean face, where a film that grows is crowded and rough. Energies are electronic, with no zero-point energy unless they say so. The slab is Ir96, with its lowest 64 atoms held, in a cell of 1.03 nm² by 30 Å, with a dipole correction. Its k-mesh is 2×2 shifted for structures and 3×3 shifted for energies, which are extrapolated from a Gaussian smearing of 0.2 eV. Each energy had a search for lower electronic states. rev-vdW-DF2's also tested for a magnet, and the other methods have spin only where it found one. Wavenumbers are with the slab held still, so by the reduced mass the stretch of a bond to one of its atoms is too low, by up to about half where that atom is much the lighter. Reactants and products are each at their lowest found, and apart, from runs that aren't among those timed here. Atoms count as bonded within 1.22 times the sum of their covalent radii plus 0.1 Å, and hollows of different stacking aren't told apart.", "search": "The learned potential PET-MAD began 18 scans and 40 guesses with the bonds half made, and refined the lowest, which it also tried at 24 other places. Another learned potential climbed from 32 copies of the lowest tops. DFT tried 3 of the lowest paths, and a lower one may exist. Moves between sites and conformers are taken to be faster than the step. One calculator jumped between all these structures, which is the likely cause of any warning on its trajectory's energy.", "known_errors": ["Against 15 barriers of small molecules on Ru, Rh, Ir and NiAl, derived from measurements (three are those of functionals that match molecular beams, one of them RPBE), the mean absolute error was 0.41 eV (46% of the mean size) in rev-vdW-DF2, 0.50 (55%) in r²SCAN+rVV10, 0.35 (39%) in optB88-vdW and 0.16 (18%) in RPBE. On average rev-vdW-DF2 put the 7 from the gas 0.56 eV (77%) too low, the 5 splittings on the surface 0.29 eV (31%) too low and the 3 recombinations 0.28 eV (22%) too high. In rev-vdW-DF2, 29 differences between them of over 0.2 eV (0.87 on average) were 58% off, and 86% had the right sign. So rev-vdW-DF2 missed our pass mark (0.2 eV and 25%, with differences under 50% off and 85% right in sign). RPBE met it. Trends between faces are barely tested. No measured case had a halogen, a precursor or a large ligand, or was on Mo or a silicide.", "A random 162 steps were searched again on PET-MAD alone, about three times as hard and from another seed. In rev-vdW-DF2 its top was over 0.1 eV lower (about 14% of a typical barrier) in 24, and that much higher in 11. Only 10 of the lower ones were converged saddles that lead to the products, and those were at most 0.5 eV lower.", "As a test of the program alone, VASP made r²SCAN+rVV10 single points on the same structures for 1099 steps of smaller fragments without spin. Its barriers differed from our DFT code's by a mean 0.004 eV (0.6% of their mean size), and by at most 0.03."], "outcome": "The top is a saddle that was converged on DFT's forces, with a negative curvature along its mode. DFT relaxations from its two sides gave the structures before and after it. Those could stop at 0.05 eV/Å, so either may be a shelf and no true minimum.", "top_above_the_reactants_eV": {"rev-vdW-DF2": 1.81, "r²SCAN+rVV10": 2.01, "optB88-vdW": 1.76, "RPBE": 1.64, "range": "0.37 eV, 20% of their mean size (0.25 eV without RPBE)"}, "reaction_energy_eV": {"rev-vdW-DF2": 0.73, "r²SCAN+rVV10": 0.84, "optB88-vdW": 0.59, "RPBE": 0.32, "range": "0.52 eV, 84% of their mean size (0.25 eV without RPBE)", "signs": "agree"}, "rates": {"about": "By transition-state theory, at kT/h over the highest in free energy of the top and the two sides, with no tunnelling, diffusion or count of equivalent paths. Where two fragments meet, a constant is per site, and is to be multiplied by both coverages. The adsorbate's atoms vibrate harmonically on a rigid slab, with imaginary modes and those under 50 cm⁻¹ raised to that, which understates the entropy of what is loosely bound.", "°C": [200, 300, 400], "forward": {"rev-vdW-DF2_zero_point_change_to_the_top_eV": -0.15, "rev-vdW-DF2_prefactor_over_the_top_at_300_°C_per_s": "3.5e+13", "log10_rate_constant_per_s": {"rev-vdW-DF2": [-4.3, -1.1, 1.1], "r²SCAN+rVV10": [-6.4, -2.8, -0.3], "optB88-vdW": [-3.7, -0.6, 1.6], "RPBE": [-2.5, 0.4, 2.4], "range": [3.9, 3.2, 2.7], "range_without_RPBE": [2.7, 2.2, 1.9]}}, "backward": {"rev-vdW-DF2_zero_point_change_to_the_top_eV": -0.14, "rev-vdW-DF2_prefactor_over_the_top_at_300_°C_per_s": "2.2e+12", "log10_rate_constant_per_s": {"rev-vdW-DF2": [2.3, 4.0, 5.3], "r²SCAN+rVV10": [1.4, 3.3, 4.7], "optB88-vdW": [1.4, 3.3, 4.6], "RPBE": [-0.2, 2.0, 3.5], "range": [2.5, 2.0, 1.8], "range_without_RPBE": [0.9, 0.7, 0.7]}}}, "in_rev-vdW-DF2": {"apart": {"CCHCHCHCHC*": "C to 3 Ir (×2); C to 1 Ir (×4)", "O*": "O to 3 Ir", "CCHCHCHCC*": "C to 3 Ir (×2); C to 1 Ir", "OH*": "O to 2 Ir"}, "along_the_path": {"before": {"eV_against_the_top_on_the_structures_mesh": -0.91, "parting_C8–H9_Å": 1.1, "forming_H9–O11_Å": 2.61, "bonded": "C to 3 Ir (×2); C to 1 Ir (×2); O to 3 Ir"}, "top": {"eV_against_the_top_on_the_structures_mesh": 0.0, "parting_C8–H9_Å": 1.33, "forming_H9–O11_Å": 1.28, "bonded": "C to 3 Ir (×2); C to 1 Ir (×2); O to 2 Ir"}, "after": {"eV_against_the_top_on_the_structures_mesh": -0.75, "parting_C8–H9_Å": 2.19, "forming_H9–O11_Å": 0.99, "bonded": "C to 3 Ir (×2); C to 1 Ir; O to 2 Ir"}}, "at_the_top": {"bonds_to_the_slab_Å": {"C1–Ir(s)": [2.01, 2.02, 2.07], "C2–Ir(s)": [2.35], "C8–Ir(s)": [2.13], "C10–Ir(s)": [2.02, 2.06, 2.09], "O11–Ir(s)": [2.02, 2.11]}, "own_bonds_Å": {"C1–C2": 1.43, "C2–C4": 1.45, "C4–C6": 1.37, "C6–C8": 1.43, "C8–H9": 1.33, "C8–C10": 1.41}, "bader_charge_e": -1.25, "bader_charges_e": {"C1": -0.37, "C2": -0.05, "C4": 0.01, "C6": 0.02, "C8": -0.23, "C10": -0.36, "O11": -0.8}, "work_function_eV": {"clean": 5.75, "with_it": 5.07}, "d_band_centre_of_the_bonded_atoms_when_clean_eV": -2.13, "largest_move_of_a_slab_atom_Å": 0.23, "wavenumbers_cm-1": "1292i 121 209 224 270 299 325 388 432 455 465 487 519 560 594 634 720 785 862 905 928 1021 1164 1193 1258 1279 1348 1358 1428 1500 3015 3033 3065", "structure_Å": "C1 0.00 0.00 1.34; C2 0.13 1.04 2.32; H3 1.16 1.15 2.66; C4 -0.80 1.77 3.17; H5 -0.28 2.24 4.01; C6 -2.13 2.08 3.06; H7 -2.54 2.71 3.85; C8 -3.05 1.64 2.06; H9 -3.08 0.32 2.08; C10 -4.08 2.28 1.34; O11 -2.95 -0.90 1.69; Ir(s) -1.43 -0.86 0.22; Ir(s) 0.04 1.63 0.05; Ir(s) 1.37 -0.84 0.11; Ir(s) -2.67 1.58 -0.04; Ir(s) -5.49 1.53 0.10; Ir(s) -4.10 3.94 0.12; Ir(s) -4.11 -0.88 0.04"}}, "run_times": ["a search for a fragment's poses with the learned potential PET-MAD (106 atoms): 338 s on 16 vCPUs (AMD EPYC).", "a search for a step's saddles with the learned potential PET-MAD (107 atoms): 683 s on 16 vCPUs (AMD EPYC).", "rev-vdW-DF2 search for a saddle and its ends in our DFT code, with the learned potential PET-MAD choosing the steps (107 atoms): 949 s on 16 vCPUs (AMD EPYC).", "rev-vdW-DF2 relaxation of a slab in our DFT code (96 atoms): 58 s on 16 vCPUs (AMD EPYC).", "rev-vdW-DF2 single point on a slab in our DFT code, with a search for lower electronic states, 3 runs (96 to 107 atoms): 37 to 484 s each on 16 vCPUs (AMD EPYC).", "r²SCAN+rVV10 single point on a slab in our DFT code, with a search for lower electronic states, 2 runs (96 to 107 atoms): 276 to 291 s each on 16 vCPUs (AMD EPYC).", "optB88-vdW single point on a slab in our DFT code, with a search for lower electronic states, 2 runs (96 to 107 atoms): 70 to 81 s each on 16 vCPUs (AMD EPYC).", "RPBE single point on a slab in our DFT code, with a search for lower electronic states, 2 runs (96 to 107 atoms): 52 to 90 s each on 16 vCPUs (AMD EPYC).", "searches for saddles and their ends with a learned potential, and not DFT (107 atoms): 16 s on one shared H100.", "rev-vdW-DF2 force constants of an adsorbate by finite differences in our DFT code, 2 runs (107 atoms): 717 to 817 s each on 16 vCPUs (AMD EPYC)."]}